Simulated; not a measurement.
{"formula": "NbSb", "space_group": "Cmcm", "property": "electric field gradients and quadrupole couplings", "method": {"name": "r²SCAN", "program": "dft", "known_error": "In our tests on 74 crystals, 83 quadrupole couplings of various elements lay typically 10% from the measured ones, and within 25% four times in five, though small ones can be far off."}, "notes": ["The gradients are for atoms at rest. Vzz is the tensor's principal value of largest size. A coupling is the size of eQVzz/h, for the isotope's tabulated quadrupole moment Q (Stone, IAEA, INDC(NDS)-0833, 2021). A site's number counts its element's sites in the structure's order.", "Spin–orbit coupling is left out, which can move the gradients at and beside Sb. In our tests it moved some heavy elements' by next to nothing, and Bi's in Bi₂Se₃ by over half."], "caution": "Some of these results are doubtful; see the notes after them.", "structure": {"cell": {"a": 3.67, "b": 10.051, "c": 13.407}, "sites": [["Nb", "4c", 0, 0.1014, 0.25], ["Nb", "8f", 0, 0.4291, 0.1138], ["Sb", "4c", 0, 0.8135, 0.25], ["Sb", "8f", 0, 0.1408, 0.0464]], "relaxed_in": "r²SCAN", "starting_structure": "a calculated one from the Alexandria database"}, "values": {"sites": {"Nb1": {"Vzz_1e21_V_per_m2": 3.66, "asymmetry": 0.36, "isotope": "93Nb", "quadrupole_coupling_size_MHz": 28.3, "highest_NQR_line_MHz": 4.67}, "Nb2": {"Vzz_1e21_V_per_m2": -4.41, "asymmetry": 0.07, "isotope": "93Nb", "quadrupole_coupling_size_MHz": 34.1, "highest_NQR_line_MHz": 5.68}, "Sb1": {"Vzz_1e21_V_per_m2": 4.98, "asymmetry": 0.4, "Vzz_axis": "along c", "isotope": "121Sb", "quadrupole_coupling_size_MHz": 65.4, "highest_NQR_line_MHz": 19.0}, "Sb2": {"Vzz_1e21_V_per_m2": -14.4, "asymmetry": 0.48, "Vzz_axis": "at 16° to its shortest bond (to Nb)", "isotope": "121Sb", "quadrupole_coupling_size_MHz": 189, "highest_NQR_line_MHz": 54.4}}}, "ground_state": {"method": "r²SCAN", "program": "dft", "energy_above_hull_meV_per_atom": 69, "magnetic_order": "none"}, "notes_on_the_results": {"notes": ["By Löwdin's projections, Sb1's p orbital along the axis of Vzz holds 1.14 electrons, and the two across it 1.18 each on average; Sb2's p orbital along the axis of Vzz holds 1.20 electrons, and the two across it 1.09 each on average. These counts move charge from anions to cations, so they compare only between sites with like neighbours, and to about 0.03 electron. In our tests an imbalance of under 0.2 electron followed the gradient poorly.", "At Nb1 and Nb2, a coarser mesh of k-points may change the gradient by up to a quarter, or by 0.04 × 10²¹ V/m² where it is small."]}, "run_times": {"this_property": ["r²SCAN single point with electric field gradients, 2 runs (12 atoms): 11 s (450 k-points) and 25 s (864 k-points) on 16 vCPUs (AMD EPYC).", "r²SCAN single point (12 atoms, 450 k-points): 19 s on 16 vCPUs (AMD EPYC).", "Together these used 15 vCPU-minutes."]}}